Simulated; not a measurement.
{"formula": "Zr2TiNi2Pd2As4", "space_group": "Pm", "property": "plasma frequency and Fermi velocity", "method": {"name": "r²SCAN", "program": "The DFT code and BoltzTraP2 26.3.1", "known_error": "In our tests on 28 metals, its plasma frequencies missed the measured ones by 13% in the median and were mostly too high, most of all in the magnets Fe and FeSn, at 1.7 and 2.6 times the measured."}, "notes": ["BoltzTraP2 interpolated the bands from 310 irreducible k-points. The sums over the Fermi surface are at 300 K, without spin–orbit coupling. The plasma frequency is Drude's, unscreened. All electrons are taken to have one mean free path λ, which isn't calculated. Correlations that make electrons heavier are left out."], "caution": "Some of these results are doubtful; see the notes after them.", "values": {"plasma_frequency_eV": 1.19, "rms_fermi_velocity_1e5_m_per_s": 2.45, "resistivity_times_mean_free_path_1e-16_ohm_m2": 92.6, "lowest_plasma_frequency_eV": 1.08, "highest_plasma_frequency_eV": 1.35, "resistivity_times_mean_free_path_along_best_axis_1e-16_ohm_m2": 73.8, "resistivity_times_mean_free_path_along_worst_axis_1e-16_ohm_m2": 115}, "structure": {"cell": {"a": 6.414, "b": 3.827, "c": 7.469, "beta": 90.97}, "sites": [["Zr", "1a", 0, 0, 0], ["Zr", "1b", 0.4458, 0.5, 0.4978], ["Ti", "1a", 0.5055, 0, 0.8626], ["Ni", "1a", 0.1176, 0, 0.6313], ["Ni", "1b", 0.8339, 0.5, 0.7361], ["Pd", "1a", 0.6082, 0, 0.2481], ["Pd", "1b", 0.3195, 0.5, 0.1229], ["As", "1a", 0.1846, 0, 0.3239], ["As", "1a", 0.7439, 0, 0.573], ["As", "1b", 0.2131, 0.5, 0.7965], ["As", "1b", 0.7131, 0.5, 0.0383]], "relaxed_in": "r²SCAN", "starting_structure": "a calculated one from the Open Quantum Materials Database"}, "ground_state": {"method": "r²SCAN", "program": "dft", "energy_above_hull_meV_per_atom": 32, "magnetic_order": "none"}, "notes_on_the_results": {"notes": ["The plasma frequency is 1.35 eV at 11° from [101], 1.14 along b and 1.08 at 2° from [10−1], with a root mean square of 1.19. On their own k-mesh, these sums have 0.15 states per eV and atom at the Fermi level.", "The resistivity times λ is 73.8 × 10⁻¹⁶ Ω m² at 9° from [101], 98.5 along b and 115 along [10−1], with a harmonic mean of 92.6.", "In this method it has few carriers, whose number rests on a slight overlap of the bands, so these figures are only rough."]}, "run_times": {"this_property": ["r²SCAN single point with band energies, 3 runs (11 atoms, 240 k-points): from 11 s (bands at 120 k-points) to 64 s (bands at 320 k-points) on 16 vCPUs, summing to 91 s.", "BoltzTraP2, band interpolation and Boltzmann transport, 2 runs (11 atoms, 4 bands): 2 s (120 irreducible k-points) and 2 s (310 irreducible k-points) on 4 vCPUs (AMD EPYC).", "Together these used 25 vCPU-minutes."]}}